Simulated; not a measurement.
{"material": "monolayer BiOI on TiS₂", "family": "contacts to monolayer semiconductors", "design": {"channel": "BiOI", "contact": "TiS2", "face": null}, "system": "monolayer BiOI on TiS₂", "channel": "BiOI", "contact": "TiS₂", "contact_structure": "1T", "contact_face": "(0001)", "method": "One unstrained sheet on a slab of the contact, relaxed in r²SCAN+rVV10 by our DFT code, with 0.1 eV of Gaussian smearing, from a structure that the learned potential PET-MAD had chosen and relaxed. The Fermi level and the electrostatic potential are from r²SCAN+rVV10 single points in our DFT code. The work of separation is from r²SCAN+rVV10 single points on the whole and its two parts, in our DFT code. The free sheet's HSE06 band edges, from our DFT code, with spin–orbit shifts from HSE06 runs with and without the coupling in our DFT code, are placed by the electrostatic potential at the sheet's innermost atoms. The values are the cells' weighted mean. The check against measurements used spin–orbit shifts from r²SCAN+rVV10 in VASP, and wasn't repeated with the shifts that are used here.", "check_against_measurements": {"summary": "Against published spectra of 18 monolayers on clean conductors (such as those of Bruix et al.), hole barriers were 0.20 eV off (root mean square, and 0.64 at worst), and the change from one channel to another 0.13 eV off, while three monolayer transistors' electron barriers (Xing et al. and Liu et al.) were 0.16 to 0.63 eV under the calculated ones. The change from one contact to another is much less sure: in those spectra it was 0.23 eV off, no better than predicting no change (0.20), and in devices, mostly of thicker flakes that were calculated as one sheet, it was 0.34 eV off against 0.42, a gain that rests on one laboratory's series, with only 5 of 14 large calculated changes measured at half their size or more. One more measured contact gave no result, as its relaxation didn't settle. A later comparison, with one spectrum each of MoSSe, WSSe, PtTe₂, phosphorene, arsenene and PbI₂ (such as that of Sakano et al.), was worse: their hole barriers were 0.38 eV off (0.73 for phosphorene), and a change of channel 0.41 eV, against 0.73 for predicting none. Beyond those, only the dichalcogenides of Mo and W, PtSe₂, InSe and GaSe were compared. The other properties, the metallic compounds and most of the other contacts weren't.", "properties": {"electron barrier": {"bar": "missed, with an error of 0.23 eV in a change of contact in spectra, against 0.20 for predicting no change, though it met the bar in devices and, over all the spectra, for a change of channel", "least_change_taken_as_resolved": "0.45 eV"}, "hole barrier": {"bar": "missed, with an error of 0.23 eV in a change of contact in spectra, against 0.20 for predicting no change, though it met the bar in devices and, over all the spectra, for a change of channel", "least_change_taken_as_resolved": "0.45 eV"}}, "failed": {"a barrier's change between two contacts, against spectra": "an error in a change of 0.23 eV, against a bar of 0.40 and 0.20 for predicting no change, though it beat that against devices"}}, "limits": "This is an ideal, clean and static contact to an undoped sheet, unlike a metal that is evaporated straight onto one. The free sheet's edges are moved rigidly, which leaves out the contact's screening of the gap and the mixing of their states. Barriers read from transistors can be far lower. Only pure Fe, Co and Ni have spin, and no charge density wave is looked for, though a contact's free top layer can relax into one. The sheet can shift one thin slab's work function by up to about 0.3 eV.", "definitions": "The electron barrier is the sheet's conduction edge less the Fermi level, and the hole barrier the Fermi level less its valence edge. The spacing is between the two facing planes of atoms. The work of separation parts the two without letting either relax.", "free_sheet": {"structure": "matlockite type", "lattice_A": [3.984, 3.984], "ionisation_energy_eV": 6.767, "electron_affinity_eV": 4.824}, "values": {"electron_barrier_eV": 0.932, "hole_barrier_eV": 1.011, "work_function_of_slab_underside_eV": 5.974, "vacuum_level_change_on_adding_sheet_eV": -0.187, "rigid_work_of_separation_J_per_m2": 0.231, "spacing_between_outer_planes_A": 3.463}, "cells": [{"contact_thickness": "2 layers", "contact_strains": [0.0086, -0.013], "area_A2": 190.51, "weight": 1, "values": {"electron_barrier_eV": 0.932, "hole_barrier_eV": 1.011, "work_function_of_slab_underside_eV": 5.974, "vacuum_level_change_on_adding_sheet_eV": -0.187, "rigid_work_of_separation_J_per_m2": 0.231, "spacing_between_outer_planes_A": 3.463}, "largest_force_eV_per_A": 0.012, "structure_from_learned_potential": {"cell_A": [[3.984, 7.969, 0.0], [-19.922, 7.969, 0.0], [0.0, 0.0, 32.433]], "symbols": ["Bi", "I", "Bi", "O", "O", "I", "Bi", "I", "Bi", "O", "O", "I", "Bi", "I", "Bi", "O", "O", "I", "Bi", "I", "Bi", "O", "O", "I", "Bi", "I", "Bi", "O", "O", "I", "Bi", "I", "Bi", "O", "O", "I", "Bi", "I", "Bi", "O", "O", "I", "Bi", "I", "Bi", "O", "O", "I", "Bi", "I", "Bi", "O", "O", "I", "Bi", "I", "Bi", "O", "O", "I", "Bi", "I", "Bi", "O", "O", "I", "Bi", "I", "Bi", "O", "O", "I", "S", "S", "S", "S", "S", "S", "S", "S", "S", "S", "S", "S", "S", "S", "S", "S", "S", "S", "S", "Ti", "Ti", "Ti", "Ti", "Ti", "Ti", "Ti", "Ti", "Ti", "Ti", "Ti", "Ti", "Ti", "Ti", "Ti", "Ti", "Ti", "Ti", "Ti", "S", "S", "S", "S", "S", "S", "S", "S", "S", "S", "S", "S", "S", "S", "S", "S", "S", "S", "S", "S", "S", "S", "S", "S", "S", "S", "S", "S", "S", "S", "S", "S", "S", "S", "S", "S", "S", "S", "Ti", "Ti", "Ti", "Ti", "Ti", "Ti", "Ti", "Ti", "Ti", "Ti", "Ti", "Ti", "Ti", "Ti", "Ti", "Ti", "Ti", "Ti", "Ti", "S", "S", "S", "S", "S", "S", "S", "S", "S", "S", "S", "S", "S", "S", "S", "S", "S", "S", "S"], "positions_A": [[-18.774, 15.202, 23.551], [-16.79, 17.193, 25.427], [-16.783, 17.184, 21.104], [-18.771, 17.192, 22.326], [-16.781, 15.203, 22.334], [-18.752, 15.226, 19.254], [-18.775, 19.186, 23.546], [-16.79, 21.178, 25.422], [-16.785, 21.171, 21.099], [-18.772, 21.174, 22.32], [-16.781, 19.188, 22.328], [-18.766, 19.207, 19.236], [-14.791, 15.196, 23.561], [-12.805, 17.183, 25.433], [-12.805, 17.181, 21.111], [-14.79, 17.188, 22.34], [-12.803, 15.189, 22.338], [-14.775, 15.2, 19.247], [-14.79, 19.185, 23.557], [-12.805, 21.174, 25.431], [-12.8, 21.166, 21.109], [-14.788, 21.176, 22.334], [-12.799, 19.182, 22.338], [-14.761, 19.191, 19.258], [-10.81, 11.196, 23.553], [-8.82, 13.185, 25.424], [-8.826, 13.19, 21.101], [-10.813, 13.188, 22.336], [-8.823, 11.194, 22.325], [-10.827, 11.177, 19.26], [-10.808, 15.183, 23.559], [-8.82, 17.171, 25.429], [-8.828, 17.177, 21.107], [-10.81, 17.178, 22.342], [-8.823, 15.178, 22.33], [-10.83, 15.186, 19.26], [-10.808, 19.174, 23.562], [-8.82, 21.161, 25.432], [-8.826, 21.165, 21.11], [-10.808, 21.168, 22.342], [-8.822, 19.166, 22.335], [-10.814, 19.185, 19.248], [-6.824, 11.197, 23.543], [-4.836, 13.19, 25.416], [-4.842, 13.193, 21.087], [-6.831, 13.187, 22.322], [-4.836, 11.201, 22.319], [-6.831, 11.195, 19.23], [-6.825, 15.18, 23.548], [-4.835, 17.171, 25.419], [-4.842, 17.174, 21.094], [-6.831, 17.17, 22.329], [-4.838, 15.181, 22.321], [-6.834, 15.161, 19.239], [-2.838, 7.23, 23.541], [-0.852, 9.222, 25.418], [-0.847, 9.217, 21.092], [-2.837, 9.216, 22.316], [-0.843, 7.232, 22.323], [-2.832, 7.229, 19.228], [-2.839, 11.209, 23.538], [-0.852, 13.201, 25.415], [-0.849, 13.198, 21.086], [-2.84, 13.195, 22.315], [-0.844, 11.212, 22.32], [-2.838, 11.202, 19.23], [-2.839, 15.186, 23.538], [-0.851, 17.18, 25.414], [-0.854, 17.18, 21.085], [-2.844, 17.175, 22.317], [-0.847, 15.191, 22.318], [-2.842, 15.187, 19.232], [0.775, 6.653, 15.725], [0.348, 3.309, 15.734], [-0.072, -0.044, 15.761], [-1.931, 8.755, 15.768], [-2.353, 5.396, 15.754], [-2.778, 2.035, 15.738], [-4.673, 10.868, 15.782], [-5.083, 7.507, 15.781], [-5.495, 4.146, 15.779], [-7.817, 9.615, 15.762], [-8.24, 6.259, 15.777], [-10.522, 11.713, 15.718], [-10.952, 8.364, 15.731], [-11.378, 5.004, 15.748], [-13.256, 13.794, 15.782], [-13.666, 10.44, 15.755], [-14.081, 7.089, 15.728], [-16.423, 12.537, 15.78], [-16.832, 9.182, 15.792], [-1.173, 6.935, 14.325], [-1.594, 3.576, 14.316], [1.975, 8.19, 14.318], [-3.884, 9.052, 14.373], [-4.307, 5.69, 14.362], [-4.733, 2.327, 14.346], [-6.607, 11.152, 14.348], [-7.026, 7.797, 14.365], [-7.447, 4.442, 14.38], [-9.75, 9.89, 14.316], [-10.172, 6.536, 14.336], [-12.482, 11.989, 14.338], [-12.899, 8.634, 14.317], [-9.332, 13.247, 14.306], [-15.21, 14.075, 14.374], [-15.629, 10.724, 14.373], [-16.05, 7.375, 14.363], [1.56, 4.838, 14.328], [-18.778, 9.456, 14.356], [-0.399, 5.13, 12.909], [-0.807, 1.77, 12.916], [2.764, 6.382, 12.925], [-3.135, 7.242, 12.937], [-3.555, 3.883, 12.926], [0.014, 8.492, 12.915], [-5.836, 9.334, 12.946], [-6.266, 5.98, 12.952], [-2.709, 10.598, 12.95], [-8.97, 8.075, 12.923], [-9.393, 4.721, 12.938], [-11.714, 10.187, 12.908], [-12.121, 6.828, 12.903], [-8.55, 11.434, 12.908], [-14.452, 12.272, 12.946], [-14.875, 8.924, 12.935], [-11.306, 13.544, 12.921], [-17.581, 10.996, 12.937], [-18.009, 7.648, 12.948], [0.839, 6.711, 9.832], [0.419, 3.355, 9.832], [0.0, 0.0, 9.832], [-1.887, 8.808, 9.832], [-2.307, 5.452, 9.832], [-2.726, 2.097, 9.832], [-4.614, 10.905, 9.832], [-5.033, 7.55, 9.832], [-5.452, 4.194, 9.832], [-7.759, 9.647, 9.832], [-8.179, 6.291, 9.832], [-10.485, 11.744, 9.832], [-10.905, 8.388, 9.832], [-11.324, 5.033, 9.832], [-13.212, 13.841, 9.832], [-13.631, 10.485, 9.832], [-14.05, 7.13, 9.832], [-16.357, 12.582, 9.832], [-16.777, 9.227, 9.832], [-1.118, 6.99, 8.418], [-1.538, 3.635, 8.418], [2.027, 8.248, 8.418], [-3.845, 9.087, 8.418], [-4.264, 5.732, 8.418], [-4.684, 2.377, 8.418], [-6.571, 11.184, 8.418], [-6.99, 7.829, 8.418], [-7.41, 4.474, 8.418], [-9.716, 9.926, 8.418], [-10.136, 6.571, 8.418], [-12.443, 12.023, 8.418], [-12.862, 8.668, 8.418], [-9.297, 13.282, 8.418], [-15.169, 14.12, 8.418], [-15.588, 10.765, 8.418], [-16.008, 7.41, 8.418], [1.608, 4.893, 8.418], [-18.734, 9.507, 8.418], [-0.35, 5.173, 7.0], [-0.769, 1.818, 7.0], [2.796, 6.431, 7.0], [-3.076, 7.27, 7.0], [-3.495, 3.915, 7.0], [0.07, 8.528, 7.0], [-5.802, 9.367, 7.0], [-6.221, 6.012, 7.0], [-2.656, 10.625, 7.0], [-8.948, 8.109, 7.0], [-9.367, 4.753, 7.0], [-11.674, 10.206, 7.0], [-12.093, 6.85, 7.0], [-8.528, 11.464, 7.0], [-14.4, 12.303, 7.0], [-14.819, 8.948, 7.0], [-11.254, 13.561, 7.0], [-17.546, 11.045, 7.0], [-17.965, 7.689, 7.0]]}, "structure_after_dft": {"cell_A": [[3.984, 7.969, 0.0], [-19.922, 7.969, 0.0], [0.0, 0.0, 32.433]], "symbols": ["Bi", "I", "Bi", "O", "O", "I", "Bi", "I", "Bi", "O", "O", "I", "Bi", "I", "Bi", "O", "O", "I", "Bi", "I", "Bi", "O", "O", "I", "Bi", "I", "Bi", "O", "O", "I", "Bi", "I", "Bi", "O", "O", "I", "Bi", "I", "Bi", "O", "O", "I", "Bi", "I", "Bi", "O", "O", "I", "Bi", "I", "Bi", "O", "O", "I", "Bi", "I", "Bi", "O", "O", "I", "Bi", "I", "Bi", "O", "O", "I", "Bi", "I", "Bi", "O", "O", "I", "S", "S", "S", "S", "S", "S", "S", "S", "S", "S", "S", "S", "S", "S", "S", "S", "S", "S", "S", "Ti", "Ti", "Ti", "Ti", "Ti", "Ti", "Ti", "Ti", "Ti", "Ti", "Ti", "Ti", "Ti", "Ti", "Ti", "Ti", "Ti", "Ti", "Ti", "S", "S", "S", "S", "S", "S", "S", "S", "S", "S", "S", "S", "S", "S", "S", "S", "S", "S", "S", "S", "S", "S", "S", "S", "S", "S", "S", "S", "S", "S", "S", "S", "S", "S", "S", "S", "S", "S", "Ti", "Ti", "Ti", "Ti", "Ti", "Ti", "Ti", "Ti", "Ti", "Ti", "Ti", "Ti", "Ti", "Ti", "Ti", "Ti", "Ti", "Ti", "Ti", "S", "S", "S", "S", "S", "S", "S", "S", "S", "S", "S", "S", "S", "S", "S", "S", "S", "S", "S"], "positions_A": [[-18.782, 15.194, 23.472], [-16.793, 17.191, 25.329], [-16.782, 17.178, 21.037], [-18.777, 17.188, 22.247], [-16.783, 15.198, 22.26], [-18.76, 15.212, 19.194], [-18.782, 19.178, 23.465], [-16.792, 21.175, 25.322], [-16.786, 21.166, 21.029], [-18.778, 21.171, 22.24], [-16.785, 19.182, 22.252], [-18.772, 19.196, 19.172], [-14.796, 15.194, 23.488], [-12.805, 17.184, 25.338], [-12.802, 17.181, 21.045], [-14.793, 17.184, 22.264], [-12.805, 15.188, 22.267], [-14.781, 15.19, 19.186], [-14.797, 19.181, 23.48], [-12.808, 21.173, 25.335], [-12.795, 21.162, 21.042], [-14.793, 21.171, 22.256], [-12.8, 19.178, 22.266], [-14.77, 19.18, 19.197], [-10.809, 11.2, 23.479], [-8.815, 13.187, 25.328], [-8.819, 13.197, 21.037], [-10.813, 13.192, 22.264], [-8.821, 11.197, 22.251], [-10.831, 11.181, 19.199], [-10.81, 15.184, 23.485], [-8.815, 17.173, 25.334], [-8.822, 17.184, 21.044], [-10.812, 17.18, 22.269], [-8.821, 15.181, 22.259], [-10.832, 15.185, 19.201], [-10.81, 19.171, 23.49], [-8.816, 21.162, 25.338], [-8.823, 21.169, 21.046], [-10.81, 21.167, 22.269], [-8.822, 19.167, 22.265], [-10.818, 19.179, 19.189], [-6.823, 11.197, 23.465], [-4.831, 13.191, 25.317], [-4.839, 13.196, 21.018], [-6.829, 13.191, 22.246], [-4.836, 11.201, 22.239], [-6.833, 11.199, 19.167], [-6.824, 15.184, 23.472], [-4.83, 17.172, 25.322], [-4.837, 17.18, 21.027], [-6.829, 17.174, 22.255], [-4.837, 15.183, 22.244], [-6.839, 15.166, 19.18], [-2.844, 7.225, 23.46], [-0.853, 9.219, 25.317], [-0.848, 9.215, 21.02], [-2.841, 9.214, 22.235], [-0.849, 7.226, 22.244], [-2.842, 7.222, 19.157], [-2.843, 11.206, 23.456], [-0.851, 13.199, 25.314], [-0.847, 13.198, 21.013], [-2.843, 13.195, 22.236], [-0.848, 11.208, 22.239], [-2.844, 11.198, 19.161], [-2.84, 15.184, 23.458], [-0.849, 17.179, 25.314], [-0.851, 17.181, 21.012], [-2.844, 17.178, 22.24], [-0.849, 15.189, 22.237], [-2.846, 15.188, 19.166], [0.807, 6.67, 15.686], [0.375, 3.323, 15.693], [-0.048, -0.028, 15.715], [-1.909, 8.772, 15.735], [-2.328, 5.41, 15.722], [-2.749, 2.05, 15.7], [-4.652, 10.874, 15.743], [-5.063, 7.517, 15.742], [-5.476, 4.161, 15.74], [-7.803, 9.619, 15.729], [-8.223, 6.261, 15.737], [-10.507, 11.721, 15.681], [-10.938, 8.37, 15.695], [-11.364, 5.012, 15.715], [-13.236, 13.804, 15.734], [-13.647, 10.448, 15.711], [-14.064, 7.098, 15.687], [-16.4, 12.552, 15.734], [-16.811, 9.193, 15.741], [-1.149, 6.96, 14.307], [-1.571, 3.603, 14.285], [1.994, 8.217, 14.276], [-3.871, 9.063, 14.334], [-4.29, 5.708, 14.327], [-4.711, 2.349, 14.32], [-6.598, 11.162, 14.32], [-7.017, 7.805, 14.33], [-7.436, 4.449, 14.337], [-9.742, 9.902, 14.287], [-10.162, 6.547, 14.304], [-12.469, 12.001, 14.299], [-12.887, 8.646, 14.278], [-9.322, 13.259, 14.273], [-15.196, 14.095, 14.327], [-15.614, 10.742, 14.328], [-16.033, 7.387, 14.318], [1.576, 4.861, 14.289], [-18.763, 9.477, 14.312], [-0.377, 5.152, 12.884], [-0.785, 1.792, 12.883], [2.786, 6.4, 12.891], [-3.107, 7.253, 12.913], [-3.53, 3.898, 12.902], [0.035, 8.511, 12.892], [-5.819, 9.344, 12.921], [-6.244, 5.99, 12.924], [-2.684, 10.606, 12.921], [-8.953, 8.084, 12.899], [-9.378, 4.728, 12.912], [-11.692, 10.194, 12.879], [-12.1, 6.833, 12.877], [-8.531, 11.441, 12.885], [-14.429, 12.284, 12.91], [-14.853, 8.935, 12.901], [-11.284, 13.551, 12.889], [-17.559, 11.014, 12.902], [-17.987, 7.663, 12.91], [0.839, 6.711, 9.955], [0.419, 3.355, 9.955], [0.0, 0.0, 9.955], [-1.887, 8.808, 9.955], [-2.307, 5.452, 9.955], [-2.726, 2.097, 9.955], [-4.614, 10.905, 9.955], [-5.033, 7.55, 9.955], [-5.452, 4.194, 9.955], [-7.759, 9.647, 9.955], [-8.179, 6.291, 9.955], [-10.485, 11.744, 9.955], [-10.905, 8.388, 9.955], [-11.324, 5.033, 9.955], [-13.212, 13.841, 9.955], [-13.631, 10.485, 9.955], [-14.05, 7.13, 9.955], [-16.357, 12.582, 9.955], [-16.777, 9.227, 9.955], [-1.118, 6.99, 8.547], [-1.538, 3.635, 8.547], [2.027, 8.248, 8.547], [-3.845, 9.087, 8.547], [-4.264, 5.732, 8.547], [-4.684, 2.377, 8.547], [-6.571, 11.184, 8.547], [-6.99, 7.829, 8.547], [-7.41, 4.474, 8.547], [-9.716, 9.926, 8.547], [-10.136, 6.571, 8.547], [-12.443, 12.023, 8.547], [-12.862, 8.668, 8.547], [-9.297, 13.282, 8.547], [-15.169, 14.12, 8.547], [-15.588, 10.765, 8.547], [-16.008, 7.41, 8.547], [1.608, 4.893, 8.547], [-18.734, 9.507, 8.547], [-0.35, 5.173, 7.136], [-0.769, 1.818, 7.136], [2.796, 6.431, 7.136], [-3.076, 7.27, 7.136], [-3.495, 3.915, 7.136], [0.07, 8.528, 7.136], [-5.802, 9.367, 7.136], [-6.221, 6.012, 7.136], [-2.656, 10.625, 7.136], [-8.948, 8.109, 7.136], [-9.367, 4.753, 7.136], [-11.674, 10.206, 7.136], [-12.093, 6.85, 7.136], [-8.528, 11.464, 7.136], [-14.4, 12.303, 7.136], [-14.819, 8.948, 7.136], [-11.254, 13.561, 7.136], [-17.546, 11.045, 7.136], [-17.965, 7.689, 7.136]]}}], "run_times": ["starting structure from the learned potential PET-MAD (186 atoms): 51 s on 16 vCPUs (AMD EPYC).", "r²SCAN+rVV10 relaxation in our DFT code (186 atoms): 1,160 s on 60 vCPUs (AMD EPYC).", "r²SCAN+rVV10 single point in our DFT code (186 atoms): 313 s on 60 vCPUs (AMD EPYC).", "r²SCAN+rVV10 single points on the whole and its two parts in our DFT code (186 atoms): 392 s on 60 vCPUs (Intel Xeon).", "HSE06 run on the free sheet of BiOI for its spin–orbit shifts, without the coupling, started from r²SCAN, in our DFT code (6 atoms): 30 s on 16 vCPUs (Intel Xeon).", "HSE06 run on the free sheet of BiOI for its spin–orbit shifts, with the coupling, started from r²SCAN, in our DFT code (6 atoms): 369 s on 16 vCPUs (Intel Xeon)."]}